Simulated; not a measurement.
{"formula": "V2IrC", "space_group": "R3m", "property": "optical response and colour of a metal", "method": {"name": "r²SCAN", "program": "dft", "known_error": "In our tests on 21 metals, its reflectance near 633 nm missed the measured one by 4 percentage points in the median, but by 19 to 28 in copper, TiN and AuAl₂, and in an earlier test by 38 in VN."}, "notes": ["The spectrum is that of independent particles, without local fields or spin–orbit coupling. The free electrons' damping isn't calculated, but taken as 0.1 eV. The transitions between bands are smeared by 0.1 eV, and their lifetimes, which would smooth peaks and dips, are left out.", "A reflectance is a flat surface's at normal incidence, and the colour is that of its mirror reflection in daylight. They and ε are means over polarisations. The film is free-standing and has that mean ε, and the sunlight is AM1.5G. The sphere is far smaller than the wavelength, and a value for a range is a mean over photon energy. The dip is the lowest clear local minimum from 390 to 750 nm, and its place is only rough.", "The lowest plasmon is taken as the first energy at which ε₁ rises through zero with an ε₂ under 2, or under 5 if that zero is sharp. The strongest peak of energy loss can lie far higher. Over 8 eV ε₁ often grazes zero, so the plasmon can be many eV wide, and another zero could have counted. Its energy hasn't been tested against measurement."], "structure": {"cell": {"a": 2.837, "c": 19.59}, "sites": [["V", "3a", 0, 0, 0], ["V", "3a", 0, 0, 0.2172], ["Ir", "3a", 0, 0, 0.4403], ["C", "3a", 0, 0, 0.6085]], "relaxed_in": "r²SCAN", "starting_structure": "a calculated one from the Alexandria database"}, "values": {"unscreened_plasma_energy_of_free_electrons_eV": 4.05, "least_unscreened_plasma_energy_over_polarisations_eV": 2.65, "polarisation_of_plasmon_and_onset": "across c", "lowest_plasmon_eV": 12.84, "interband_onset_eV": null, "reflectance_percent": {"450 nm": 65, "550 nm": 65, "633 nm": 67, "650 nm": 67}, "permittivity_at_633_nm": {"ε1": -6.1, "ε2": 40}, "dip_in_reflectance": {"wavelength_nm": 500, "reflectance_percent": 61}, "interband_ε2": {"0.5 eV": 54, "0.75 eV": 87, "1 eV": 56, "1.25 eV": 37, "1.5 eV": 53, "2 eV": 38, "3 eV": 17, "5 eV": 12}, "plasmonic_quality_−ε1/ε2_at_633_nm": 0.15, "colour_CIELAB": {"L*": 84, "a*": 2, "b*": 0, "C*": 2}, "sunlight_absorbed_by_an_opaque_piece_percent": 35, "daylight_through_a_10_nm_film_percent": 12, "width_of_hyperbolic_range_eV": 0.04, "absorption_of_a_small_sphere_in_water_um2_per_um3": {"400 to 700 nm": 9.4, "700 to 1350 nm": 2.8}, "mean_interband_ε2_from_800_to_2500_nm": 59}, "ground_state": {"method": "r²SCAN", "program": "dft", "energy_above_hull_meV_per_atom": 28, "magnetic_order": "none"}, "notes_on_the_results": {"notes": ["The free electrons' plasma energy is 4.05 eV (4.6 across c and 2.7 along c). The plasmon is given for light polarised across c, where the crystal conducts best. That polarisation's ε₁ first rises through zero at 0.46 eV, but with an ε₂ of 63 that is too damped to count as a plasmon. The lowest zero that is sharp, or has little loss, is the plasmon at 12.84 eV.", "Up to 8 eV, the mean ε₂ of the transitions between bands has local peaks of 87 at 0.8 eV and 55 at 1.6 eV. For light polarised across c, the ε₂ of the transitions between bands is already over 1 at 0.3 eV, the lowest energy that is looked at, so no onset is given. A clear window, in which it stays under 1 just above the plasmon, is looked for only where the plasmon lies under 5 eV.", "At 633 nm, by axis, ε is −10 + 42i across c and 2.3 + 36i along c. Depending on the polarisation, it reflects 69% across c and 62% along c, a contrast of 7 points.", "The absorption of a small sphere of it in water has no strong, clear peak between 0.5 and 5 eV, but rises to 46 μm² per μm³ by 5 eV. The sphere's plasmon needs ε₁ near −3.5 and a small ε₂.", "From 4.33 eV to 5.10 eV, ε₁ is negative for one polarisation and positive for another, and that is the widest of several such stretches. But to count as hyperbolic it has to be larger in size than ε₂ in both, and no such range is 0.05 eV wide. Within that stretch it comes nearest at 4.48 eV, where ε is −3.7 + 12i across c and 0.95 + 13i along c."]}, "run_times": {"this_property": ["r²SCAN single point with independent-particle optics (4 atoms, 1,350 k-points, 57 bands, k·p interpolation between the k-points): 41 s on 4 vCPUs (AMD EPYC)."]}}